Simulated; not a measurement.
{"step": "W((CH3)3CN)(N(CH3)2)2* → W((CH3)3CN)(N(CH3)2)* + N(CH3)2*", "face": "W(110)", "about": "Part of a network of reactions for the thermal atomic layer deposition of W on itself. The slab was cut from the crystal at rev-vdW-DF2's lattice (a = 3.172 Å), and is 6.7 Å thick, with its lowest 50% of atoms held. In rev-vdW-DF2's tests of this slab with Cl, CO and an adatom, a finer k-mesh than the energies' moved an energy of adsorption by up to 0.04 eV (2.1%), a wider cell (where the site was the same) by 0.010 eV (0.5%), and more held layers by 0.02 eV (0.8%), where the percentages are of those energies' mean size.", "method": "Plane-wave PAW DFT in our DFT code. rev-vdW-DF2 made the structures and vibrations, from starts that learned potentials proposed, and r²SCAN+rVV10, optB88-vdW and RPBE are single points on those structures. optB88-vdW is close kin to rev-vdW-DF2, so their agreement shows little, and RPBE has no dispersion, so it binds large fragments too weakly. A star marks what is adsorbed. Each fragment is alone in its cell on a clean face, where a film that grows is crowded and rough. Energies are electronic, with no zero-point energy unless they say so. The slab is W100, with its lowest 50 atoms held, in a cell of 1.78 nm² by 25 Å, with a dipole correction. Its k-mesh is 2×2 shifted for structures and 3×3 shifted for energies, which are extrapolated from a Gaussian smearing of 0.2 eV. Each energy had a search for lower electronic states. rev-vdW-DF2's also tested for a magnet, and the other methods have spin only where it found one. Wavenumbers are with the slab held still, so by the reduced mass the stretch of a bond to one of its atoms is too low, by up to about half where that atom is much the lighter. Reactants and products are each at their lowest found, and apart, from runs that aren't among those timed here. Atoms count as bonded within 1.22 times the sum of their covalent radii plus 0.1 Å, and hollows of different stacking aren't told apart.", "search": "The learned potential PET-MAD began 18 scans and 40 guesses with the bonds half made, and refined the lowest, which it also tried at 24 other places. Another learned potential climbed from 32 copies of the lowest tops. DFT tried 4 of the lowest paths, and a lower one may exist. Moves between sites and conformers are taken to be faster than the step. One calculator jumped between all these structures, which is the likely cause of any warning on its trajectory's energy.", "known_errors": ["Against 15 barriers of small molecules on Ru, Rh, Ir and NiAl, derived from measurements (three are those of functionals that match molecular beams, one of them RPBE), the mean absolute error was 0.41 eV (46% of the mean size) in rev-vdW-DF2, 0.50 (55%) in r²SCAN+rVV10, 0.35 (39%) in optB88-vdW and 0.16 (18%) in RPBE. On average rev-vdW-DF2 put the 7 from the gas 0.56 eV (77%) too low, the 5 splittings on the surface 0.29 eV (31%) too low and the 3 recombinations 0.28 eV (22%) too high. In rev-vdW-DF2, 29 differences between them of over 0.2 eV (0.87 on average) were 58% off, and 86% had the right sign. So rev-vdW-DF2 missed our pass mark (0.2 eV and 25%, with differences under 50% off and 85% right in sign). RPBE met it. Trends between faces are barely tested. No measured case had a halogen, a precursor or a large ligand, or was on Mo or a silicide.", "In all 26 whole reactions that were checked against tabulated enthalpies (of metal halides, carbonyls and RuO₄), all four methods put the way from the gaseous precursor to the film too far uphill, by a mean 1.6 to 1.9 eV a molecule (47% to 57% of the mean size). Their spread doesn't show this error, and how it's shared among the steps is unknown.", "A random 162 steps were searched again on PET-MAD alone, about three times as hard and from another seed. In rev-vdW-DF2 its top was over 0.1 eV lower (about 14% of a typical barrier) in 24, and that much higher in 11. Only 10 of the lower ones were converged saddles that lead to the products, and those were at most 0.5 eV lower.", "As a test of the program alone, VASP made r²SCAN+rVV10 single points on the same structures for 1099 steps of smaller fragments without spin. Its barriers differed from our DFT code's by a mean 0.004 eV (0.6% of their mean size), and by at most 0.03."], "outcome": "The top is a saddle that was converged on DFT's forces, with a negative curvature along its mode. DFT relaxations from its two sides gave the structures before and after it. Those could stop at 0.05 eV/Å, so either may be a shelf and no true minimum.", "top_above_the_reactants_eV": {"rev-vdW-DF2": 1.04, "r²SCAN+rVV10": 1.09, "optB88-vdW": 1.04, "RPBE": 1.02, "range": "0.07 eV, 7% of their mean size (0.05 eV without RPBE)"}, "reaction_energy_eV": {"rev-vdW-DF2": -0.48, "r²SCAN+rVV10": -0.49, "optB88-vdW": -0.5, "RPBE": -0.62, "range": "0.14 eV, 27% of their mean size (0.02 eV without RPBE)", "signs": "agree"}, "rates": {"about": "By transition-state theory, at kT/h over the highest in free energy of the top and the two sides, with no tunnelling, diffusion or count of equivalent paths. Where two fragments meet, a constant is per site, and is to be multiplied by both coverages. The adsorbate's atoms vibrate harmonically on a rigid slab, with imaginary modes and those under 50 cm⁻¹ raised to that, which understates the entropy of what is loosely bound.", "°C": [200, 300, 400], "forward": {"rev-vdW-DF2_zero_point_change_to_the_top_eV": -0.05, "rev-vdW-DF2_prefactor_over_the_top_at_300_°C_per_s": "2.1e+13", "log10_rate_constant_per_s": {"rev-vdW-DF2": [2.7, 4.6, 6.0], "r²SCAN+rVV10": [2.2, 4.2, 5.6], "optB88-vdW": [2.7, 4.6, 6.0], "RPBE": [2.9, 4.8, 6.1], "range": [0.7, 0.6, 0.5], "range_without_RPBE": [0.5, 0.4, 0.4]}}, "backward": {"rev-vdW-DF2_zero_point_change_to_the_top_eV": -0.02, "rev-vdW-DF2_prefactor_over_the_top_at_300_°C_per_s": "5.3e+12", "log10_rate_constant_per_s": {"rev-vdW-DF2": [-3.2, -0.4, 1.6], "r²SCAN+rVV10": [-3.8, -0.9, 1.1], "optB88-vdW": [-3.5, -0.6, 1.4], "RPBE": [-4.6, -1.5, 0.6], "range": [1.4, 1.1, 1.0], "range_without_RPBE": [0.6, 0.5, 0.5]}}}, "in_rev-vdW-DF2": {"apart": {"W((CH3)3CN)(N(CH3)2)2*": "W to 4 W; C to 1 W; N to 2 W; N to 1 W", "W((CH3)3CN)(N(CH3)2)*": "W to 4 W; N to 1 W (×2)", "N(CH3)2*": "N to 2 W"}, "along_the_path": {"before": {"eV_against_the_top_on_the_structures_mesh": -1.04, "parting_W1–N29_Å": 2.13, "bonded": "W to 4 W; C to 1 W; N to 2 W; N to 1 W"}, "top": {"eV_against_the_top_on_the_structures_mesh": 0.0, "parting_W1–N29_Å": 2.78, "bonded": "W to 4 W; C to 1 W; N to 2 W (×2)"}, "after": {"eV_against_the_top_on_the_structures_mesh": -0.48, "parting_W1–N29_Å": 3.64, "bonded": "W to 4 W; N to 2 W (×2)"}}, "at_the_top": {"bonds_to_the_slab_Å": {"W1–W(s)": [2.45, 2.78, 2.86, 3.19], "C7–W(s)": [2.65], "N15–W(s)": [2.19, 2.25], "N29–W(s)": [2.23, 2.55]}, "own_bonds_Å": {"C2–C6": 1.53, "C6–C7": 1.52, "C6–C11": 1.54, "W1–N15": 1.96, "C6–N15": 1.51, "W1–N20": 1.99, "C16–N20": 1.46, "N20–C21": 1.46, "C25–N29": 1.48, "N29–C30": 1.48}, "bader_charge_e": -0.93, "bader_charges_e": {"W1": 1.02, "C2": 0.01, "C6": 0.32, "C7": -0.1, "C11": 0.01, "N15": -1.25, "C16": 0.33, "N20": -1.1, "C21": 0.32, "C25": 0.29, "N29": -1.11, "C30": 0.29}, "work_function_eV": {"clean": 5.04, "with_it": 3.85}, "d_band_centre_of_the_bonded_atoms_when_clean_eV": 0.01, "largest_move_of_a_slab_atom_Å": 0.18, "wavenumbers_cm-1": "234i 50 60 60 70 76 97 105 118 150 156 178 187 198 208 209 215 229 239 256 258 272 278 290 300 310 344 352 374 386 473 485 503 528 619 768 871 873 889 897 921 929 975 982 1001 1020 1050 1052 1078 1094 1101 1117 1133 1157 1196 1202 1218 1276 1337 1347 1358 1370 1377 1390 1392 1398 1403 1412 1418 1421 1426 1429 1433 1436 1439 1442 1454 1463 2674 2733 2790 2863 2865 2868 2894 2902 2912 2925 2930 2935 2946 2963 2990 2994 2997 3000 3009 3020 3024", "structure_Å": "W1 0.00 0.00 2.07; C2 3.06 -0.65 3.86; H3 3.67 -0.42 4.75; H4 3.61 -1.36 3.23; H5 2.12 -1.12 4.19; C6 2.76 0.64 3.08; C7 4.07 1.29 2.65; H8 3.86 2.26 2.12; H9 4.71 0.59 2.06; H10 4.70 1.58 3.51; C11 2.01 1.66 3.94; H12 1.77 2.56 3.35; H13 1.08 1.24 4.34; H14 2.63 1.96 4.79; N15 1.93 0.27 1.87; C16 -0.84 -0.37 5.02; H17 -1.79 -0.77 5.40; H18 -0.93 0.72 4.94; H19 -0.07 -0.59 5.78; N20 -0.47 -0.97 3.75; C21 -0.48 -2.43 3.86; H22 -1.51 -2.80 4.07; H23 -0.13 -2.90 2.94; H24 0.17 -2.75 4.70; C25 -3.23 0.28 2.75; H26 -4.31 0.51 2.73; H27 -3.07 -0.72 2.30; H28 -2.92 0.20 3.80; N29 -2.44 1.33 2.05; C30 -2.45 2.53 2.92; H31 -1.87 3.34 2.46; H32 -1.98 2.30 3.90; H33 -3.48 2.88 3.10; W(s) 1.38 1.51 0.07; W(s) 2.33 -1.07 0.18; W(s) -1.34 1.47 0.12; W(s) -0.47 -1.20 -0.02; W(s) 4.23 1.50 0.01; W(s) -4.03 1.52 0.07"}}, "notes": ["Whatever has over nine atoms other than H is in a wider cell than the rest. Each energy is taken against its own cell's clean slab."], "run_times": ["a search for a fragment's poses with the learned potential PET-MAD (133 atoms): 1,367 s on 16 vCPUs (Intel Xeon).", "a search for a step's saddles with the learned potential PET-MAD (133 atoms): 1,598 s on 16 vCPUs (Intel Xeon).", "rev-vdW-DF2 search for a saddle and its ends in our DFT code, with the learned potential PET-MAD choosing the steps, 2 runs (133 atoms): 2,851 to 5,138 s each on 16 vCPUs (AMD EPYC, Intel Xeon).", "rev-vdW-DF2 relaxation of a slab in our DFT code (100 atoms): 89 s on 16 vCPUs (AMD EPYC).", "rev-vdW-DF2 single point on a slab in our DFT code, with a search for lower electronic states, 3 runs (100 to 133 atoms): 66 to 2,189 s each on 16 vCPUs (AMD EPYC, Intel Xeon).", "r²SCAN+rVV10 single point on a slab in our DFT code, with a search for lower electronic states, 2 runs (100 to 133 atoms): 372 to 385 s each on 16 vCPUs (AMD EPYC).", "optB88-vdW single point on a slab in our DFT code, with a search for lower electronic states, 2 runs (100 to 133 atoms): 130 to 153 s each on 16 vCPUs (AMD EPYC).", "RPBE single point on a slab in our DFT code, with a search for lower electronic states, 2 runs (100 to 133 atoms): 90 to 159 s each on 16 vCPUs (AMD EPYC, Intel Xeon).", "searches for saddles and their ends with a learned potential, and not DFT (133 atoms): 21 s on one shared H100.", "rev-vdW-DF2 force constants of an adsorbate by finite differences in our DFT code, 6 runs (133 atoms): 1,277 to 2,958 s each on 16 vCPUs (AMD EPYC, Intel Xeon)."]}